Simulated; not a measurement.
{"series": "Permittivity and gap: rutile TiO₂ with 1 Al for Ti in 16 formula units, made neutral, in the lowest arrangement found, stress-free", "what_changes": "what makes it neutral", "about": "These values are gathered from the members' own records, and the series may have further members that aren't given here. A pair of members is compared in the methods that have both. The methods disagree on it if two put it in opposite orders, each by more than any stated margin, and it's otherwise too close to tell if one is within that margin. Signs are counted likewise. A percentage is null where the mean size is within the margin. Agreement between methods doesn't show that they're right.", "quantities": [{"quantity": "1000 over the mean static permittivity", "methods_and_checks": ["DFT in VASP at 0 K, in small ordered cells, from structures that the learned potential PET-MAD proposed. Each functional has its own relaxations. A ferroelectric cell's permittivity is that of one frozen domain. So a dopant or strain that makes it more polar can lower it here, and yet raise it at room temperature, by bringing the Curie point nearer. No such permittivity has a check against measurements. Of the checks against measurements that bear on such cells, r²SCAN+rVV10 passed 1 and missed 3, as the members' records say. It missed the check of changes with doping and alloying. A doped cell is one arrangement in one shape of cell, either of which can decide the sign of a change. Undoped rutile TiO₂ is much too soft here. Its permittivity in r²SCAN+rVV10 is about 270 along a and 440 along c, against a measured 90 and 167 at room temperature, and 115 and 251 at 4 K (Samara and Peercy). So it probably turns polar too readily with strain or dopants. In PBEsol even the stress-free crystal distorts, by its vibration at (½, ½, ¼), which the real one doesn't."], "members": [{"member": "1 Cl for O", "note": "By formal charges, its ions' shifts give a polarisation in µC/cm² of 2.6 in r²SCAN+rVV10, 5.6 in PBEsol and 5.2 in the LDA. Its own record lists a doubt.", "r²SCAN+rVV10": 4.0, "PBEsol": 4.3, "LDA": 3.0}, {"member": "1 F for O", "note": "By formal charges, its ions' shifts give a polarisation in µC/cm² of 4.1 in r²SCAN+rVV10, 6.6 in PBEsol and 4.1 in the LDA. Its own record lists a doubt.", "r²SCAN+rVV10": 4.9, "PBEsol": 3.2, "LDA": 6.3}, {"member": "1 P for Ti", "note": "By formal charges, its ions' shifts give a polarisation in µC/cm² of 15.9 in r²SCAN+rVV10, 14.9 in PBEsol and 15.9 in the LDA. Its own record lists a doubt.", "r²SCAN+rVV10": 7.6, "PBEsol": 6.4, "LDA": 9.5}, {"member": "1 Sb for Ti", "note": "By formal charges, its ions' shifts give a polarisation in µC/cm² of 1.4 in r²SCAN+rVV10, 1.2 in PBEsol and 1.3 in the LDA. Its own record lists a doubt.", "r²SCAN+rVV10": 4.9, "PBEsol": 2.3, "LDA": 6.0}, {"member": "1 Ta for Ti", "note": "Its own record lists a doubt.", "r²SCAN+rVV10": 4.6, "PBEsol": 2.4, "LDA": 5.6}, {"member": "1 V for Ti", "note": "By formal charges, its ions' shifts give a polarisation in µC/cm² of 8.6 in r²SCAN+rVV10, 10 in PBEsol and 8 in the LDA. Its own record lists a doubt.", "r²SCAN+rVV10": 6.5, "PBEsol": 4.6, "LDA": 6.6}, {"member": "1 interstitial H", "note": "By formal charges, its ions' shifts give a polarisation in µC/cm² of 6 in r²SCAN+rVV10, 6.6 in PBEsol and 5.1 in the LDA. Its own record lists a doubt.", "r²SCAN+rVV10": 6.1, "PBEsol": 3.7, "LDA": 7.2}, {"member": "1 interstitial Li", "note": "By formal charges, its ions' shifts give a polarisation in µC/cm² of 1.4 in r²SCAN+rVV10, 0.8 in PBEsol and 2 in the LDA. Its own record lists a doubt.", "r²SCAN+rVV10": 9.8, "PBEsol": 8.2, "LDA": 10.0}], "agreement": {"margin": 0.3, "all methods": {"on_each_member's_sign": {"agree": 8, "disagree": 0}, "on_each_pair's_order": {"agree": 18, "disagree": 5, "too_close_to_tell": 5}}, "PBEsol against r²SCAN+rVV10": {"on_each_member's_sign": {"agree": 8, "disagree": 0}, "on_each_pair's_order": {"agree": 20, "disagree": 4, "too_close_to_tell": 4}, "mean_difference": -1.66, "mean_absolute_difference_as_percent_of_the_mean_size": 28.7, "mean_absolute_difference_in_changes_between_members_as_percent_of_their_mean_size": 45.9}, "LDA against r²SCAN+rVV10": {"on_each_member's_sign": {"agree": 8, "disagree": 0}, "on_each_pair's_order": {"agree": 23, "disagree": 1, "too_close_to_tell": 4}, "mean_difference": 0.725, "mean_absolute_difference_as_percent_of_the_mean_size": 16.1, "mean_absolute_difference_in_changes_between_members_as_percent_of_their_mean_size": 48.1}}}, {"quantity": "the permittivity between fields of ±1 MV/cm along the most polarisable axis", "methods_and_checks": ["DFT in VASP at 0 K, in small ordered cells, from structures that the learned potential PET-MAD proposed. Each functional has its own relaxations. Of the checks against measurements that bear on such cells, r²SCAN+rVV10 passed none and missed 1, as the members' records say. A doped cell is one arrangement in one shape of cell, either of which can decide the sign of a change."], "members": [{"member": "1 Cl for O", "note": "The field switches it in the LDA. Its own record lists a doubt.", "r²SCAN+rVV10": 247.0, "PBEsol": 300.0, "LDA": 247.0}, {"member": "1 F for O", "note": "The field switches it in PBEsol. Its own record lists a doubt.", "r²SCAN+rVV10": 217.0, "PBEsol": 282.0, "LDA": 197.0}, {"member": "1 P for Ti", "note": "Its own record lists a doubt.", "r²SCAN+rVV10": 127.0, "PBEsol": 163.0, "LDA": 116.0}, {"member": "1 Sb for Ti", "note": "Its own record lists a doubt.", "r²SCAN+rVV10": 212.0, "PBEsol": 289.0, "LDA": 192.0}, {"member": "1 Ta for Ti", "note": "Its own record lists a doubt.", "r²SCAN+rVV10": 213.0, "PBEsol": 284.0, "LDA": 193.0}, {"member": "1 V for Ti", "note": "Its own record lists a doubt.", "r²SCAN+rVV10": 168.0, "PBEsol": 220.0, "LDA": 161.0}, {"member": "1 interstitial H", "note": "Its own record lists a doubt.", "r²SCAN+rVV10": 193.0, "PBEsol": 252.0, "LDA": 175.0}, {"member": "1 interstitial Li", "note": "Its own record lists a doubt.", "r²SCAN+rVV10": 136.0, "PBEsol": 168.0, "LDA": 133.0}], "agreement": {"margin": 7.4, "all methods": {"on_each_member's_sign": {"agree": 8, "disagree": 0}, "on_each_pair's_order": {"agree": 24, "disagree": 0, "too_close_to_tell": 4}}, "PBEsol against r²SCAN+rVV10": {"on_each_member's_sign": {"agree": 8, "disagree": 0}, "on_each_pair's_order": {"agree": 24, "disagree": 0, "too_close_to_tell": 4}, "mean_difference": 55.6, "mean_absolute_difference_as_percent_of_the_mean_size": 29.4, "mean_absolute_difference_in_changes_between_members_as_percent_of_their_mean_size": 38.2}, "LDA against r²SCAN+rVV10": {"on_each_member's_sign": {"agree": 8, "disagree": 0}, "on_each_pair's_order": {"agree": 25, "disagree": 0, "too_close_to_tell": 3}, "mean_difference": -12.4, "mean_absolute_difference_as_percent_of_the_mean_size": 6.5, "mean_absolute_difference_in_changes_between_members_as_percent_of_their_mean_size": 19.4}}}, {"quantity": "the gap, in eV", "methods_and_checks": ["DFT in VASP at 0 K, in small ordered cells, from structures that the learned potential PET-MAD proposed. Each functional has its own relaxations, but for the hybrids and any G₀W₀, which are on the r²SCAN+rVV10 structures. Of the checks against measurements that bear on such cells, HSE06 passed 1 and missed none, as the members' records say. A doped cell is one arrangement in one shape of cell, either of which can decide the sign of a change."], "members": [{"member": "1 Cl for O", "note": "Its own record lists a doubt.", "r²SCAN+rVV10": 2.33, "PBEsol": 1.98, "LDA": 1.91, "HSE06": 3.52, "dielectric-dependent hybrid": 3.23}, {"member": "1 F for O", "note": "Its own record lists a doubt.", "r²SCAN+rVV10": 2.28, "PBEsol": 1.94, "LDA": 1.9, "HSE06": 3.47, "dielectric-dependent hybrid": 3.17}, {"member": "1 P for Ti", "note": "Its own record lists a doubt.", "r²SCAN+rVV10": 2.34, "PBEsol": 2.01, "LDA": 1.94, "HSE06": 3.54, "dielectric-dependent hybrid": 3.33}, {"member": "1 Sb for Ti", "note": "Its own record lists a doubt.", "r²SCAN+rVV10": 2.17, "PBEsol": 1.78, "LDA": 1.76, "HSE06": 3.35, "dielectric-dependent hybrid": 3.04}, {"member": "1 Ta for Ti", "note": "Its own record lists a doubt.", "r²SCAN+rVV10": 2.23, "PBEsol": 1.87, "LDA": 1.86, "HSE06": 3.42, "dielectric-dependent hybrid": 3.09}, {"member": "1 V for Ti", "note": "Its own record lists a doubt.", "r²SCAN+rVV10": 1.89, "PBEsol": 1.66, "LDA": 1.59, "HSE06": 3.03, "dielectric-dependent hybrid": 2.78}, {"member": "1 interstitial H", "note": "Its own record lists a doubt.", "r²SCAN+rVV10": 2.29, "PBEsol": 1.93, "LDA": 1.92, "HSE06": 3.48, "dielectric-dependent hybrid": 3.18}, {"member": "1 interstitial Li", "note": "Its own record lists a doubt.", "r²SCAN+rVV10": 2.31, "PBEsol": 1.96, "LDA": 1.92, "HSE06": 3.5, "dielectric-dependent hybrid": 3.23}], "agreement": {"margin": 0.02, "all methods": {"on_each_member's_sign": {"agree": 8, "disagree": 0}, "on_each_pair's_order": {"agree": 19, "disagree": 0, "too_close_to_tell": 9}}, "PBEsol against r²SCAN+rVV10": {"on_each_member's_sign": {"agree": 8, "disagree": 0}, "on_each_pair's_order": {"agree": 23, "disagree": 0, "too_close_to_tell": 5}, "mean_difference": -0.339, "mean_absolute_difference_as_percent_of_the_mean_size": 15.2, "mean_absolute_difference_in_changes_between_members_as_percent_of_their_mean_size": 31.7}, "LDA against r²SCAN+rVV10": {"on_each_member's_sign": {"agree": 8, "disagree": 0}, "on_each_pair's_order": {"agree": 19, "disagree": 0, "too_close_to_tell": 9}, "mean_difference": -0.38, "mean_absolute_difference_as_percent_of_the_mean_size": 17.0, "mean_absolute_difference_in_changes_between_members_as_percent_of_their_mean_size": 27.1}, "HSE06 against r²SCAN+rVV10": {"on_each_member's_sign": {"agree": 8, "disagree": 0}, "on_each_pair's_order": {"agree": 24, "disagree": 0, "too_close_to_tell": 4}, "mean_difference": 1.18, "mean_absolute_difference_as_percent_of_the_mean_size": 53.1, "mean_absolute_difference_in_changes_between_members_as_percent_of_their_mean_size": 11.2}, "dielectric-dependent hybrid against r²SCAN+rVV10": {"on_each_member's_sign": {"agree": 8, "disagree": 0}, "on_each_pair's_order": {"agree": 24, "disagree": 0, "too_close_to_tell": 4}, "mean_difference": 0.901, "mean_absolute_difference_as_percent_of_the_mean_size": 40.4, "mean_absolute_difference_in_changes_between_members_as_percent_of_their_mean_size": 28.3}}}]}